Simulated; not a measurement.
{"formula": "WIr", "space_group": "Pmma", "property": "surface energy and work function", "of": {"face": "(0 0 1)", "termination": "Ir, with W at 0.73 Å beneath it as cut"}, "method": {"name": "r²SCAN on a slab", "program": "dft", "known_error": "In our r²SCAN tests, work functions were 0.2 eV too low on average and up to 0.7 (37 faces of 16 crystals), and five elements' mean surface energies within 21% of measurement; compounds' are untested."}, "notes": ["The surface stress is rough: in our test on one face of a metal, it went from 0.8 to 1.9 N/m with the mesh and the thickness.", "The cut breaks 32.5 W–Ir (2.80 Å) and 16.2 Ir–Ir (2.81 Å) bonds per nm², for the two new faces together.", "The slab is bare and stoichiometric. A learned potential (PET-OMat) chose its cut and starting positions, from which r²SCAN relaxed it. A reconstruction may have been missed, and no other thickness was tried.", "The values leave out spin–orbit coupling."], "structure": {"cell": {"a": 4.456, "b": 2.766, "c": 4.827}, "sites": [["W", "2e", 0.25, 0, 0.1724], ["Ir", "2f", 0.25, 0.5, 0.6768]], "relaxed_in": "r²SCAN", "starting_structure": "a measured one from the Crystallography Open Database", "slab": {"atoms": 12, "thickness_A": 14.5, "surface_cell": {"a": 2.77, "b": 4.46, "gamma": 90.0}}}, "values": {"surface_energy_J_per_m2": 2.69, "work_function_eV": 5.11, "tensile_surface_stress_averaged_over_directions_N_per_m": 3.7, "outer_atoms_move_out_from_slab_middle_A": {"Ir": -0.08}}, "ground_state": {"method": "r²SCAN", "program": "dft", "energy_above_hull_meV_per_atom": 0, "magnetic_order": "none"}, "run_times": {"this_property": ["The learned potential PET-OMat, screening and relaxations of candidate slabs, 3 runs (at most 112 atoms): from 31 s (1 face) to 51 s (12 faces) on 16 vCPUs, summing to 2.1 min.", "r²SCAN relaxation in a fixed cell, 3 runs (cell with vacuum, 5 steps): from 56 s (12 atoms, 126 k-points) to 81 s (20 atoms, 84 k-points) on 16 vCPUs (AMD EPYC), summing to 3.4 min.", "r²SCAN single point, 3 runs (cell with vacuum): from 18 s (12 atoms, 260 k-points) to 38 s (16 atoms, 240 k-points) on 16 vCPUs, summing to 85 s.", "r²SCAN single point, 3 runs (4 atoms): from 12 s (3,640 k-points) to 34 s (3,600 k-points) on 4 vCPUs (AMD EPYC), summing to 66 s.", "Together these used 1.9 vCPU-hours.", "These runs were for 3 cuts of its faces together."]}}